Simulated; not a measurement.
{"formula": "Lu2O3", "space_group": "C2/m", "property": "effective masses", "method": {"name": "r²SCAN without spin–orbit coupling or phonons, as the bare bands' conductivity masses, averaged over each edge's carriers at 300 K", "program": "The DFT code and BoltzTraP2 26.3.1", "known_error": "In our tests against HSE06 with spin–orbit coupling, r²SCAN's mean masses were 8% off for the electrons of 12 semiconductors and 13% off for the holes of nine, which were mostly too light."}, "notes": ["A carrier's mass is the harmonic mean over directions.", "The distance to the next band is the least at one k-point, among the states within 0.1 eV of the edge.", "r²SCAN puts lutetium's filled 4f level too high, so it may form the valence top here or mix into it, where a real crystal's doesn't.", "Coordinates of k are in the reciprocal axes of the conventional cell.", "The remaining notes are on the crystal's structure and ground state.", "The gap in r²SCAN is typically 20 to 30% too narrow, by our tests."], "caution": "Some of these results are doubtful; see the notes after them.", "values": {"electron_mass_mₑ": 0.99, "electron_masses_by_direction_mₑ": {"at 22° from c": 0.83, "along b": 0.85, "at 2° from [101]": 1.6}, "electron_density_of_states_mass_mₑ": 1.0, "effective_density_of_conduction_states_at_300_K_per_cm3": 2.6e+19, "conduction_bottom_at": "zone-boundary point k = (1, 0, 0)", "distance_to_the_next_conduction_band_eV": 0.59, "hole_mass_mₑ": 2.9, "hole_masses_by_direction_mₑ": {"along c": 2.0, "along b": 3.2, "normal to the bc plane": 4.5}, "hole_density_of_states_mass_mₑ": 4.8, "effective_density_of_valence_states_at_300_K_per_cm3": 2.6e+20, "valence_top_at": "Γ", "distance_to_the_next_valence_band_eV": 0.0}, "structure": {"cell": {"a": 13.755, "b": 3.387, "c": 8.413, "beta": 100.39}, "sites": [["Lu", "4i", 0.1352, 0, 0.4867], ["Lu", "4i", 0.1914, 0, 0.1374], ["Lu", "4i", 0.4678, 0, 0.1853], ["O", "2a", 0, 0, 0], ["O", "4i", 0.0305, 0, 0.657], ["O", "4i", 0.292, 0, 0.3779], ["O", "4i", 0.3257, 0, 0.0323], ["O", "4i", 0.3727, 0, 0.7194]], "relaxed_in": "r²SCAN", "starting_structure": "a calculated one from the Materials Project"}, "ground_state": {"method": "r²SCAN", "program": "dft", "energy_above_hull_meV_per_atom": 43, "magnetic_order": "none"}, "notes_on_the_results": {"notes": ["With spin–orbit coupling the valence top is at a point near k = (0.25, 0, 0.08), so the holes' masses may differ from these.", "The remaining notes are on the crystal's structure and ground state.", "The crystal lies 43 meV per atom above another structure of this formula, a measured one (COD 1537844) in space group Ia-3."]}, "run_times": {"this_property": ["r²SCAN single point with band energies, 5 runs (15 atoms, 60 k-points): from 12 s (bands at 259 k-points) to 19 s (bands at 320 k-points) on 16 vCPUs, summing to 79 s.", "BoltzTraP2, band interpolation and Boltzmann transport (15 atoms, 7 bands, 602 irreducible k-points): 9 s on 4 vCPUs (Intel Xeon).", "Together these used 22 vCPU-minutes."]}}